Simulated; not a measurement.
{"formula": "Rb3AgZn2F9", "space_group": "P-3m1", "property": "band gap", "method": {"name": "HSE06, without phonons or spin–orbit coupling", "program": "The DFT code, with its own PAW data", "known_error": "We have no test on such magnets, and in our tests on 44 magnetic insulators of 3d metals HSE06 missed the measured gap by 0.7 eV on average."}, "notes": ["The remaining notes are on the crystal's structure and ground state.", "Without a U, r²SCAN can turn an insulating oxide or halide with moments into a metal.", "r²SCAN can give a metal moments that are too large, or that the real one lacks, and can choose the wrong order."], "caution": "The crystal's structure or ground state is in some doubt; see the notes after the results.", "values": {"band_gap_eV": 1.19, "gap_type": null, "least_direct_gap_eV": null, "sizes_of_the_largest_moments_within_atomic_spheres_μB": {"Ag": 0.65}}, "structure": {"cell": {"a": 5.918, "c": 7.28}, "sites": [["Rb", "1a", 0, 0, 0], ["Rb", "2d", "1/3", "2/3", 0.3365], ["Ag", "1b", 0, 0, 0.5], ["Zn", "2d", "1/3", "2/3", 0.8442], ["F", "3e", 0.5, 0, 0], ["F", "6i", 0.1754, 0.8246, 0.6802]], "relaxed_in": "r²SCAN", "starting_structure": "a calculated one from the Alexandria database"}, "ground_state": {"method": "r²SCAN", "program": "dft", "energy_above_hull_meV_per_atom": 18, "band_gap_eV": 0.0, "magnetic_order": "ferromagnetic", "kind_of_order_is_decided_in_this_method": false}, "notes_on_the_results": {"notes": ["By itself the majority spin has a gap of 5.89 eV, and the minority spin one of 1.19.", "The band edges were sought over the whole zone, but the least direct gap wasn't.", "HSE06's state is the lowest that the DFT code found in a search among other orbitals, spin states and valences, in the ground state's cell and magnetic order.", "It lies 19 meV per atom below the state that HSE06 reaches without a search, which has no gap.", "Its orbitals appear to be complex ones, which carry currents even without spin–orbit coupling, since the DFT code gave up the symmetry between k and −k for them.", "Exact exchange can favour those in a structure that is held symmetric, whereas a distortion might favour real orbitals, with another gap.", "The search can miss a lower state, and doesn't try orders of the charges or orbitals that need a larger cell.", "The gap is from a k-mesh of 100 points, and changes by under 1% on one of 294.", "The structure was relaxed as a metal's, since r²SCAN leaves it no gap.", "The remaining notes are on the crystal's structure and ground state.", "The magnetic order is undecided, since the lowest states are too close to rank with confidence.", "The Ag ions lie on a symmetry axis and, by a rough count from the net moment, may have their d level partly filled. Uniform strains that split it led to no clearly lower state, but no run started from a Jahn–Teller distortion that alternates from ion to ion. So r²SCAN could have missed a gap that needs such a distortion, or an order of the orbitals or charges.", "The ground state's Fermi level lies about 0.3 eV below a gap of about 3.6 eV, with 1 hole between them for every 15 atoms."]}, "run_times": {"this_property": ["HSE06 single point (15 atoms, 100 k-points, spin-polarised): 96 s on 16 vCPUs (Intel Xeon).", "HSE06 search for a lower state of the electrons (15 atoms, 100 k-points, spin-polarised): 24 min on 16 vCPUs (Intel Xeon).", "HSE06 single point with a search for the band edges (15 atoms, 100 k-points, spin-polarised): 33 min on 16 vCPUs (Intel Xeon).", "HSE06 single point with a search for the band edges, on a denser k-mesh (15 atoms, 294 k-points, spin-polarised): 18 min on 16 vCPUs (Intel Xeon).", "Together these used 21 vCPU-hours."]}}